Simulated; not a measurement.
{"fragment": "NH", "formula": "HN", "covered_by": "NH*, 6 in the cell, or 6.0 a nm²", "face": "Rh(111)", "about": "Part of a network of reactions for the thermal atomic layer deposition of Rh on itself. The slab was cut from the crystal at rev-vdW-DF2's lattice (a = 3.811 Å), and is 6.6 Å thick, with its lowest 50% of atoms held. In rev-vdW-DF2's tests of this slab with Cl, CO and an adatom, a finer k-mesh than the energies' moved an energy of adsorption by up to 0.01 eV (0.6%), a wider cell (where the site was the same) by 0.04 eV (2.1%), and more held layers by 0.06 eV (3.0%), where the percentages are of those energies' mean size. The clean slab has no moment in rev-vdW-DF2, but r²SCAN+rVV10 has a magnetic state that is 3 meV an atom lower, which isn't used.", "method": "Plane-wave PAW DFT in our DFT code. rev-vdW-DF2 made the structures and vibrations, from starts that learned potentials proposed, and r²SCAN+rVV10, optB88-vdW and RPBE are single points on those structures. optB88-vdW is close kin to rev-vdW-DF2, so their agreement shows little. RPBE has no dispersion, so it binds large fragments too weakly, to the slab and to each other. A star marks what is adsorbed. Energies are electronic, with no zero-point energy unless they say so. PET-MAD ran with D3 dispersion. The slab is Rh64, with its lowest 32 atoms held, in a cell of 1.01 nm² by 22.5 Å, with a dipole correction. Its k-mesh is 2×2 shifted for structures and 3×3 shifted for energies, which are extrapolated from a Gaussian smearing of 0.2 eV. Each energy had a search for lower electronic states. rev-vdW-DF2's also tested for a magnet, and the other methods have spin only where it found one. In a bond or a structure the slab's atoms are marked (s) and the layer's (l), and z is from the slab's highest atom under the layer alone. Atoms count as bonded within 1.22 times the sum of their covalent radii plus 0.1 Å, and hollows of different stacking aren't told apart. Wavenumbers are with the slab held still, so by the reduced mass the stretch of a bond to one of its atoms is too low, by up to about half where that atom is much the lighter. The layer is held still too, so the stretch of a heavy atom's bond to one of its light atoms can be several times too low. The layer's copies are spectators, and whatever the equation names is added to them. Every structure has that same count, which stay whole on the slab but are arranged anew, and its energy is taken against the layer alone, as its own search arranged it, which needn't be the lowest way. What is added can squeeze the spectators into the rest of a small cell, which can cost more than on a wide face at this coverage. Only a metal atom that is added, bare or in a complex, may bond to spectators, and not if one of its ligands is their like. Any other bond to one counts as another species, and so as another step. Whether such a layer would form, or last at a process's temperature, isn't tested here.", "the_layer_alone_in_rev-vdW-DF2": {"copies_by_their_bonds": {"N to 3 Rh": 6}}, "known_errors": ["Against 9 binding energies of H, O and small molecules on Ru, Rh and Ir, derived from measurements, the mean absolute error was 0.33 eV (29% of the mean size) in rev-vdW-DF2, 0.49 (43%) in r²SCAN+rVV10, 0.33 (29%) in optB88-vdW and 0.29 (25%) in RPBE. In rev-vdW-DF2, all of them were too strong. RPBE's error is mostly that of NH₃ and two alkanes, which it binds too weakly or not at all. In rev-vdW-DF2, 7 differences between them of over 0.2 eV (0.61 on average) were 25% off, and 100% had the right sign. So rev-vdW-DF2 missed our pass mark (0.2 eV and 25%, with differences under 50% off and 85% right in sign). Trends between faces are barely tested. No measured case had a halogen, a precursor or a large ligand, or was on Mo or a compound.", "That check is of clean faces. Among spectators only two values were checked, water's binding among O on Ru and CO's barrier to burning among O on Rh (with 0.44 of a layer, against the measured 0.5), and the mean absolute error was 0.18 eV (20% of the mean size) in rev-vdW-DF2, 0.33 (37%) in r²SCAN+rVV10, 0.18 (21%) in optB88-vdW and 0.27 (30%) in RPBE. These are too few for a pass.", "A lower arrangement may exist. A fragment that is no step's reactant has seldom had such a start.", "Of 161 random states and tops on covered faces, a search twice as long from another seed found one lower by over 0.1 eV for 29 (18%), by 1.12 eV at most, and only a higher one for 25. It found one for 1 of the 2 that had none.", "In 14 random cases with no spin in the narrower cells, VASP's r²SCAN+rVV10 gave the saddles' heights over their two ends within 0.008 eV of this program's on average (1.0% of their mean size), and 0.04 eV at worst."], "search": "The learned potential PET-MAD relaxed 56 starts, and then 32 changes to the lowest. Some were set aside, as a spectator broke up (4 starts). Another learned potential relaxed the lowest again. DFT relaxed 4 of the proposed structures.", "reaction": "NH3(g) → NH* + H2(g)", "its_energy_eV": {"covered": {"rev-vdW-DF2": 0.43, "r²SCAN+rVV10": 0.4, "optB88-vdW": 0.44, "RPBE": 0.97, "range": "0.57 eV, 102% of their mean size (0.04 eV without RPBE)", "signs": "agree"}, "clean": {"rev-vdW-DF2": -0.25, "r²SCAN+rVV10": -0.28, "optB88-vdW": -0.24, "RPBE": 0.26}}, "rise_from_the_clean_face_eV": {"rev-vdW-DF2": 0.68, "r²SCAN+rVV10": 0.68, "optB88-vdW": 0.68, "RPBE": 0.71, "range": "0.03 eV, 4% of their mean size (0.00 eV without RPBE)", "signs": "agree"}, "in_rev-vdW-DF2": {"bonded": "N to 3 Rh", "bonded_on_the_clean_face": "N to 3 Rh", "bonds_to_the_slab_Å": {"N1–Rh(s)": [1.96, 1.98, 2.0]}, "own_bonds_Å": {"N1–H2": 1.03}, "bader_charge_e": -0.52, "bader_charges_e": {"N1": -0.89, "H2": 0.37}, "work_function_eV": {"the_layer_alone": 3.56, "with_it": 3.29}, "wavenumbers_cm-1": "412 429 555 668 722 3350", "to_the_nearest_spectators_Å": ["N1–N(l) 2.92", "N1–N(l) 4.01", "N1–N(l) 4.15"], "structure_Å": "N1 0.00 0.00 1.13; H2 0.02 0.07 2.15; Rh(s) 0.00 -1.68 0.05; Rh(s) -1.35 0.73 -0.12; Rh(s) 1.32 0.61 -0.19; N(l) -1.40 -2.57 1.16; N(l) 1.23 3.82 1.13; N(l) -4.08 -0.79 1.16"}, "run_times": ["a search for a fragment's layers with the learned potential PET-MAD (104 atoms): 1,187 s on 16 vCPUs (AMD EPYC).", "anneals by molecular dynamics, and relaxations with a learned potential, and not DFT (76 atoms): 93 s on one shared H100.", "relaxations with a learned potential, and not DFT, 2 runs (76 to 78 atoms): 1 s each on one shared H100.", "rev-vdW-DF2 relaxation of a slab in our DFT code, 9 runs (76 to 78 atoms): 33 to 65 s each on 16 vCPUs (AMD EPYC).", "rev-vdW-DF2 single point on a slab in our DFT code, with a search for lower electronic states, 3 runs (76 to 78 atoms): 19 to 281 s each on 16 vCPUs (AMD EPYC).", "a search for a fragment's poses with the learned potential PET-MAD (66 atoms): 81 s on 16 vCPUs (AMD EPYC).", "a search for a fragment's poses among spectators with the learned potential PET-MAD (78 atoms): 131 s on 16 vCPUs (AMD EPYC).", "r²SCAN+rVV10 single point on a slab in our DFT code, with a search for lower electronic states, 2 runs (76 to 78 atoms): 114 to 148 s each on 16 vCPUs (AMD EPYC).", "optB88-vdW single point on a slab in our DFT code, with a search for lower electronic states, 2 runs (76 to 78 atoms): 38 to 39 s each on 16 vCPUs (AMD EPYC).", "RPBE single point on a slab in our DFT code, with a search for lower electronic states, 2 runs (76 to 78 atoms): 29 to 35 s each on 16 vCPUs (AMD EPYC).", "rev-vdW-DF2 force constants of an adsorbate by finite differences in our DFT code (78 atoms): 127 s on 16 vCPUs (AMD EPYC)."]}